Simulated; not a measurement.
{"formula": "SrCaMnTe3", "space_group": "Cmcm", "property": "band gap and magnetic moments under pressure", "method": {"name": "r²SCAN+rVV10, from cells of slightly less and more volume with the shape and atoms relaxed, at 0 K", "program": "dft", "known_error": "In our tests of r²SCAN on nine mostly stiff crystals without moments, the gap's dE/d ln V was on average 1.0 eV from the measured one and its dE/dP 7 meV per GPa, though a soft crystal's error per GPa can be many times that, and those tests say nothing of a magnet's slopes."}, "notes": ["The slopes leave out spin–orbit coupling, which can change them.", "The remaining notes are on the crystal's structure and ground state.", "Without a U, the gap in r²SCAN+rVV10 of a compound with moments on an open d shell can be several times too narrow.", "With spin–orbit coupling a gap in r²SCAN+rVV10 is usually too narrow, so it needn't be nearer the real one than the gap without.", "r²SCAN+rVV10 can choose the wrong magnetic order, or give one to a crystal that really has none."], "caution": "Some of these results are doubtful; see the notes after them.", "values": {"gap_slope_with_pressure_meV_per_GPa": -73.5, "gap_slope_with_log_volume_eV": 2.22, "least_direct_gap_slope_with_log_volume_eV": 2.3, "log_moment_slope_with_log_volume": 0.07, "hydrostatic_bulk_modulus_GPa": 30.2}, "structure": {"cell": {"a": 4.447, "b": 14.626, "c": 11.74}, "sites": [["Sr", "4c", 0, 0.2426, 0.25], ["Ca", "4a", 0, 0, 0], ["Mn", "4c", 0, 0.528, 0.25], ["Te", "4c", 0, 0.9175, 0.25], ["Te", "8f", 0, 0.3572, 0.5706]], "relaxed_in": "r²SCAN+rVV10", "starting_structure": "a calculated one from the Open Quantum Materials Database"}, "ground_state": {"method": "r²SCAN+rVV10", "program": "dft", "energy_above_hull_meV_per_atom": 44, "band_gap_eV": 1.67, "band_gap_with_spin_orbit_eV": 1.48, "magnetic_order": "antiferromagnetic"}, "notes_on_the_results": {"notes": ["With 2% less and more volume (steps of 0.02 in ln V), and the shape and atoms relaxed, in the same magnetic order, the pressure changes by +0.63 and −0.58 GPa, which is a bulk modulus of 30.2 GPa. Each 1% of volume changes a by 0.20%, b by 0.31% and c by 0.49%.", "The r²SCAN+rVV10 gap changes by −45 meV when squeezed and by +44 meV when stretched, so dE/d ln V is 2.22 eV and dE/dP is −73.5 meV per GPa.", "The least direct gap changes by −47 meV when squeezed and by +45 meV when stretched, so its dE/d ln V is 2.30 eV and its dE/dP is −76.3 meV per GPa.", "The integral of the spin density's size, which is 0.82 μB per atom, changes by −0.15% when squeezed and by +0.14% when stretched, so d ln m/d ln V is 0.07.", "In this method a strain lowers the structure's energy, so it is mechanically unstable, and these results are for it with its symmetry kept.", "The remaining notes are on the crystal's structure and ground state.", "The ground state's band edges weren't searched for again with spin–orbit coupling, so its gap with that may be too wide."]}, "run_times": {"this_property": ["r²SCAN+rVV10 relaxation in a fixed cell, 7 runs (24 atoms, 60 k-points, spin-polarised): from 48 s (1 step) to 2.3 min (4 steps) on 16 vCPUs (AMD EPYC), summing to 9.9 min.", "r²SCAN+rVV10 single point with band energies, 3 runs (24 atoms, 60 k-points, spin-polarised): from 52 s (bands at 23 k-points) to 80 s (bands at 57 k-points) on 16 vCPUs (AMD EPYC), summing to 3.2 min.", "Together these used 3.5 vCPU-hours."]}}